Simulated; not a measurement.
{"formula": "NaYbP2S6", "space_group": "P-1", "property": "relaxed structure and ground state", "method": {"name": "SCAN", "program": "VASP 6.6.1", "in_general": "The crystal is relaxed with density functional theory in VASP, a plane-wave PAW code, using SCAN, a meta-GGA functional, with spin. DFT starts from a learned potential's guess (PET-MAD or PET-OMat) where that lies near the starting structure, and from the starting structure too where the guess goes far. A few collinear magnetic orders are tried wherever a moment survives, and the relaxation keeps the starting symmetry unless such an order lowers it. All this is at 0 K, for perfectly ordered crystals, without zero-point energy, spin–orbit coupling, a Hubbard U or long-range dispersion forces. VASP gives the energies, forces and stresses, and our own optimiser moves the atoms and the cell, with the stress corrected for the finite cutoff.", "caveats": ["The ground state's runs didn't search the filling of the open d or f shell, so a state of lower energy, perhaps with a gap, may have been missed."]}, "notes": ["Yb's 4f electrons are in the valence. Functionals often place such levels poorly, and we haven't tested SCAN on them."], "structure": {"cell": {"a": 6.911, "b": 7.092, "c": 9.106, "alpha": 87.01, "beta": 88.07, "gamma": 88.32}, "sites": [["Na", "2i", 0.0333, 0.1054, 0.2162], ["Yb", "2i", 0.4784, 0.6192, 0.2486], ["P", "2i", 0.1491, 0.5367, 0.5277], ["P", "2i", 0.4346, 0.891, 0.9354], ["S", "2i", 0.1509, 0.5341, 0.7485], ["S", "2i", 0.2064, 0.796, 0.0602], ["S", "2i", 0.1995, 0.789, 0.4258], ["S", "2i", 0.3303, 0.3357, 0.4472], ["S", "2i", 0.3572, 0.317, 0.0637], ["S", "2i", 0.3678, 0.0196, 0.7418]], "relaxed_in": "SCAN", "starting_structure": "a measured one from the Crystallography Open Database", "before_relaxation": {"space_group": "P-1", "cell": {"a": 6.824, "b": 7.037, "c": 9.107, "alpha": 87.17, "beta": 87.62, "gamma": 88.3}, "sites": [["Na", "2i", 0.0317, 0.1023, 0.2323], ["Yb", "2i", 0.4727, 0.6186, 0.2441], ["P", "2i", 0.15, 0.536, 0.5269], ["P", "2i", 0.4341, 0.8913, 0.9355], ["S", "2i", 0.153, 0.5268, 0.7489], ["S", "2i", 0.2023, 0.7959, 0.059], ["S", "2i", 0.2029, 0.7916, 0.4293], ["S", "2i", 0.3329, 0.3335, 0.4425], ["S", "2i", 0.3536, 0.3193, 0.0595], ["S", "2i", 0.3762, 0.0191, 0.7402]]}}, "values": {"volume_Å3_per_atom": 22.26, "density_g_per_cm3": 3.36, "formation_energy_eV_per_atom": -0.973, "band_gap_eV": 0.0, "magnetic_order": "antiferromagnetic", "net_spin_moment_μB_per_formula_unit": 0.0, "largest_atomic_spin_moment_μB": 0.68}, "measured": ["Measured at an unlisted temperature: a = 6.824 Å, b = 7.037 Å, c = 9.107 Å, α = 87.17°, β = 87.62° and γ = 88.30° (Goh et al., Journal of Solid State Chemistry 160, 195, 2001; COD 1526108). The relaxed volume is 2.1% larger. In the measured cell, the relaxed fractional coordinates put every atom within 0.15 Å of its measured place."], "notes_on_the_results": {"notes": ["Relaxed NaYbP₂S₆: space group P-1, 20 atoms in the primitive cell, 22.26 Å³ per atom, 3.36 g/cm³", "Neighbours: Na has 7 S (6 at 2.85 to 3.10 and 1 at 3.49 Å) [1 more S at 3.69 Å]. Yb has 8 S at 2.75 to 3.15 Å. P1 and P2 have 3 S at 2.00 to 2.03 Å and 1 P at 2.22 Å. S1, S3 and S6 have 1 P at 2.00 to 2.01 Å, 1 Yb at 2.75 to 2.81 Å and 1 Na at 2.85 to 3.09 Å. S2 has 1 P at 2.02 Å, 1 Yb at 2.81 Å and 2 Na at 2.88 and 3.10 Å. S4 has 1 P at 2.02 Å, 2 Yb at 2.82 and 3.15 Å and 1 Na at 3.49 Å. S5 has 1 P at 2.03 Å, 2 Yb at 2.95 and 3.04 Å and 1 Na at 2.99 Å. The shortest Yb–P distance is 3.37 Å and Na–P 3.56 Å.", "DFT ends in this structure from the starting structure.", "Formation energy: −0.973 eV per atom, from bcc Na (space group Im-3m), fcc Yb (space group Fm-3m), black P (space group Cmce; measured enthalpies usually start from red P or else from white P, which lies higher) and orthorhombic S₈ (space group Fddd).", "Magnetism: undecided, since the lowest states are too close to rank with confidence. One has a net moment of 1.0 μB per formula unit, and the results here are for another, which is antiferromagnetic, with no net moment. Spins are opposed in all of the Yb–Yb pairs at 4.81 Å and in all at 4.91 Å. The spins form alternating (001) layers, 4.6 Å apart. The moments within atomic spheres, whose radii are about 0.4 of each atom's shortest bond and so grow with it, are Yb ±0.68, S3 ±0.03 μB.", "This is the lowest state found from three collinear starts (14 more did not converge). On the structure relaxed from parallel spins, rougher runs with fewer k-points give the states these energies in meV per Yb, by the share of Yb–Yb pairs that are opposed: this order (all at 4.85 Å), −1.5; parallel, 0; no moments, +232. With each relaxed and with the full k-points, this state lies 0.4 meV per Yb below parallel spins.", "Band gap (SCAN): none, or under 0.05 eV, as the valence and conduction bands touch or nearly do. They are at most 0.02 eV apart, and the search goes no further. The density of states at the Fermi level, averaged over about 0.1 eV, is 0.55 per eV per atom."]}, "run_times": {"this_calculation": ["VASP, SCAN single point, 5 runs (20 atoms, light settings): from 16 min (60 k-points) to 44 min (12 k-points, spin-polarised) on 16 vCPUs, summing to 2.6 h.", "VASP, SCAN single point, 2 runs (20 atoms, 108 k-points, spin-polarised): 4.3 to 5.9 h each on 32 vCPUs.", "The learned potential PET-OMat, finite-difference Hessian to precondition DFT's relaxation, 4 runs (20 atoms): 12 to 14 s each on 4 vCPUs (AMD EPYC), summing to 54 s.", "VASP, SCAN relaxation, unfinished (20 atoms, 48 k-points, spin-polarised): 10 h on 32 vCPUs (Intel Xeon).", "VASP, SCAN relaxation, 3 runs (20 atoms, spin-polarised): from 5.2 h (54 k-points, 4 steps) to 9.9 h (54 k-points, 15 steps) on 32 vCPUs (Intel Xeon), summing to 22 h.", "VASP, SCAN single point, unfinished, 14 runs (40 atoms, spin-polarised, light settings): from 6.0 h to 6.0 h (both of those: 32 k-points) on 16 vCPUs, summing to 84 h.", "VASP, SCAN single point with band energies (20 atoms, 108 k-points, bands at 155 k-points, spin-polarised): 2.2 h on 32 vCPUs (Intel Xeon).", "Together these used 2801 vCPU-hours."]}}